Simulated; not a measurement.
{"formula": "AmCmV2O8", "space_group": "I-4m2", "property": "orbital make-up of the electronic states", "method": {"name": "r²SCAN, with Löwdin's projections of the states", "program": "our DFT code", "known_error": "In our tests on 61 crystals, our DFT code and VASP agreed within 0.05 eV on a centre and 1 point on a share nine times in ten, but another choice of orbitals often changes a share by 10 to 60% of itself, and typically moves a centre by 0.1 eV, or by 0.3 for an early metal's d and 0.7 for a metal's p."}, "notes": ["Our DFT code projects the states on free atoms' orbitals, made orthogonal by Löwdin's method, and our own script averages over energy, so counts and shares are approximate.", "A shell's centre is the mean energy of the middle 80% of its filled states, over all its element's atoms, and its marks are the means around their 10% and 90% points. Its count includes its share of the bonds, so a formally empty shell has one too.", "What a shell has below the lowest energy that is counted, as in the 2s bands of N, O and F, is left out, so its count can be short.", "Energies are from the valence-band top, and states are counted down to −12 eV. A shell may have gaps between its marks, so its centre is a mean and needn't be a level. Weight in a distant band can pull a mark far out, and the centre too.", "In reality the 5f states of Am and Cm are much changed by spin–orbit coupling and by correlation, which are left out, so their figures are only a rough guide.", "The shares of the highest filled and the lowest empty state are means over any states that are degenerate with them. Those within 0.3 eV can differ, since a flatter band nearby can outweigh that state.", "The rest of the states lies in shells that aren't named, such as most elements' outer s, or in no orbital, as between the atoms. Most metals' empty p shells aren't projected on, so their neighbours' counts and shares take in part of that weight.", "The d shells of Am and Cm are wide enough to take in part of the neighbours' states, so their weight in the filled states can be too high.", "The remaining notes are on the crystal's structure and ground state.", "Nearly all the compounds of Am and Cm from which the hull is built are copies of like elements' compounds, so a missing competing phase is likelier than usual.", "A partly filled 5f shell has several states in r²SCAN, and a calculation can end in one that is up to 0.1 eV per atom above the lowest, with another gap and another ranking of the magnetic orders. In our tests against measurement, r²SCAN bound trivalent americium too weakly, by about 0.8 eV for each Am atom, and tetravalent by 0.4. So it can make americium divalent where it really isn't.", "The ground state's moments on americium are the spins alone, without the orbital moments that spin–orbit coupling brings. In trivalent americium, the usual kind, the orbital moment cancels the spin, so americium may really have no moment.", "r²SCAN puts the filled 5f levels of americium too high and the empty ones too low, so the real gap may be much wider than r²SCAN's, as it was by 1.5 to 2 eV in our tests of three dioxides.", "The ground state's band edges weren't searched for again with spin–orbit coupling, so its gap with that may be too wide. The ground state's two gaps alone don't show whether spin–orbit coupling has inverted the bands.", "With spin–orbit coupling a gap in r²SCAN is usually too narrow, unless the bands are inverted, so it needn't be nearer the real one than the gap without.", "r²SCAN can choose the wrong magnetic order, or give one to a crystal that really has none."], "values": {"filled_shells": {"Am 6d": {"electrons_per_atom": 1.1, "centre_eV": -4.58, "lower_mark_eV": -5.7, "upper_mark_eV": -3.0}, "Am 5f": {"electrons_per_atom": 6.1, "centre_eV": -0.54, "lower_mark_eV": -2.4, "upper_mark_eV": 0.0}, "Cm 6d": {"electrons_per_atom": 1.1, "centre_eV": -4.52, "lower_mark_eV": -5.7, "upper_mark_eV": -2.9}, "Cm 5f": {"electrons_per_atom": 7.1, "centre_eV": -1.74, "lower_mark_eV": -3.3, "upper_mark_eV": -1.4}, "V 3d": {"electrons_per_atom": 2.9, "centre_eV": -4.93, "lower_mark_eV": -5.7, "upper_mark_eV": -3.7}, "O 2p": {"electrons_per_atom": 4.7, "centre_eV": -3.94, "lower_mark_eV": -5.5, "upper_mark_eV": -2.4}}, "shares_within_0.3_eV_of_the_valence_band_top_percent": {"Am 5f": 90, "O 2p": 6, "V 3d": 2, "the rest": 1}, "shares_within_0.3_eV_of_the_conduction_band_bottom_percent": {"Am 5f": 90, "O 2p": 5, "V 3d": 3, "Am 6d": 1, "the rest": 2}, "shares_of_the_highest_filled_state_percent": {"Am 5f": 87, "O 2p": 8, "V 3d": 2, "Am 6d": 1, "the rest": 2}, "shares_of_the_lowest_empty_state_percent": {"Am 5f": 90, "O 2p": 5, "V 3d": 3, "Am 6d": 1, "the rest": 2}}, "structure": {"cell": {"a": 7.303, "c": 6.416}, "sites": [["Am", "2a", 0, 0, 0], ["Cm", "2c", 0, 0.5, 0.25], ["V", "2b", 0, 0, 0.5], ["V", "2d", 0, 0.5, 0.75], ["O", "8i", 0.1811, 0, 0.6691], ["O", "8i", 0.319, 0, 0.0801]], "relaxed_in": "r²SCAN", "starting_structure": "a guess, made by putting other elements into another crystal's structure, with its cell estimated from like compounds, by learned potentials and a fit to DFT's volumes"}, "ground_state": {"method": "r²SCAN", "program": "our DFT code", "energy_above_hull_meV_per_atom": 1, "magnetic_order": "antiferromagnetic"}, "run_times": {"this_property": ["Our DFT code, r²SCAN single point with density of states (48 atoms, 4×4×4 k-mesh, 8×8×8 k-mesh for the density of states, spin-polarised): 39 min on 16 vCPUs (Intel Xeon)."]}}